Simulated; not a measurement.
{"formula": "C4H15N5O5S", "space_group": "P-1", "property": "relaxed structure and formation energy", "method": {"name": "r²SCAN+rVV10", "program": "dft", "known_error": "On molecular and organic crystals with hydrogen in our tests, none with a Hubbard U, it put 14 formation energies 0.1 eV per atom below their measured enthalpies, and made volumes 5% too small, on average. Its competing phases and elements may have used any of our builds. Put on one zero, their energies agreed within 0.13 meV per atom in nine of ten, but about one magnetic run in fifty ended in another state."}, "notes": ["The hull is built from a list of measured and predicted phases of these elements, in the same method. Most of those were relaxed by a learned potential and then loosely by DFT, which in a few left the potential's cell as it was.", "The formation energy leaves out zero-point energy, which matters with so much hydrogen, and in our tests those of compounds rich in N–H bonds lay 0.06 to 0.19 eV per atom below their measured enthalpies.", "The cohesive energy is relative to free atoms, and not to free molecules.", "An organic compound can lie far above the hull and still keep, since its bonds change only over high barriers.", "The groups are judged by their atoms' distances, and leave out bonds to metals.", "A label such as C1 counts that element's sites, in the structure's order.", "The formation energy is relative to graphite, H₂ molecules, O₂ molecules, N₂ molecules and orthorhombic S₈.", "Our list of phases has no other structure of this formula, so none was compared.", "In a crystal of molecules, the gap in r²SCAN+rVV10 was typically 35 to 45% narrower than by G₀W₀ in our tests."], "structure": {"cell": {"a": 7.001, "b": 8.855, "c": 9.027, "alpha": 102.04, "beta": 93.88, "gamma": 112.05}, "sites": [["C", "2i", 0.0335, 0.2627, 0.2845], ["C", "2i", 0.1001, 0.5445, 0.7906], ["C", "2i", 0.1543, 0.042, 0.3086], ["C", "2i", 0.2129, 0.8337, 0.9538], ["H", "2i", 0.0557, 0.1577, 0.632], ["H", "2i", 0.0252, 0.5341, 0.1584], ["H", "2i", 0.0797, 0.4846, 0.669], ["H", "2i", 0.1533, 0.9819, 0.7251], ["H", "2i", 0.1908, 0.9501, 0.9629], ["H", "2i", 0.2268, 0.5107, 0.3871], ["H", "2i", 0.2002, 0.8485, 0.3737], ["H", "2i", 0.1562, 0.7798, 0.0486], ["H", "2i", 0.2506, 0.5585, 0.8463], ["H", "2i", 0.257, 0.3573, 0.4723], ["H", "2i", 0.3785, 0.8588, 0.9609], ["H", "2i", 0.3698, 0.2064, 0.2175], ["H", "2i", 0.4185, 0.3078, 0.9859], ["H", "2i", 0.3562, 0.4206, 0.1077], ["H", "2i", 0.4538, 0.0747, 0.3055], ["O", "2i", 0.3202, 0.2882, 0.634], ["O", "2i", 0.3356, 0.3025, 0.0693], ["O", "2i", 0.3501, 0.733, 0.4051], ["O", "2i", 0.4038, 0.0724, 0.7142], ["O", "2i", 0.409, 0.6355, 0.1486], ["N", "2i", 0.002, 0.0981, 0.2779], ["N", "2i", 0.0983, 0.7116, 0.8097], ["N", "2i", 0.0974, 0.9036, 0.3574], ["N", "2i", 0.1802, 0.3865, 0.3891], ["N", "2i", 0.3456, 0.1223, 0.2848], ["S", "2i", 0.4908, 0.2482, 0.6978]], "relaxed_in": "r²SCAN+rVV10", "before_relaxation": {"source": "a measured one from the Crystallography Open Database", "space_group": "P-1", "cell": {"a": 7.056, "b": 8.862, "c": 9.462, "alpha": 99.83, "beta": 96.02, "gamma": 110.1}, "sites": [["C", "2i", 0.0334, 0.2657, 0.2809], ["C", "2i", 0.0935, 0.5395, 0.8032], ["C", "2i", 0.1545, 0.0423, 0.3093], ["C", "2i", 0.2107, 0.8309, 0.9479], ["H", "2i", 0.0191, 0.1404, 0.6284], ["H", "2i", 0.0275, 0.5283, 0.1673], ["H", "2i", 0.0961, 0.4932, 0.7044], ["H", "2i", 0.1208, 0.9656, 0.7361], ["H", "2i", 0.1621, 0.9203, 0.9595], ["H", "2i", 0.1921, 0.4846, 0.3835], ["H", "2i", 0.1915, 0.8594, 0.3689], ["H", "2i", 0.1936, 0.7815, 0.0308], ["H", "2i", 0.2128, 0.5445, 0.8657], ["H", "2i", 0.2563, 0.3591, 0.4395], ["H", "2i", 0.3532, 0.8719, 0.9404], ["H", "2i", 0.3669, 0.2059, 0.2528], ["H", "2i", 0.3675, 0.2914, 0.9965], ["H", "2i", 0.3714, 0.4105, 0.1133], ["H", "2i", 0.4303, 0.0737, 0.2954], ["O", "2i", 0.3021, 0.2777, 0.6209], ["O", "2i", 0.3377, 0.3121, 0.0771], ["O", "2i", 0.3607, 0.7268, 0.3868], ["O", "2i", 0.3956, 0.0702, 0.7107], ["O", "2i", 0.4554, 0.6493, 0.1589], ["N", "2i", 0.0038, 0.1034, 0.282], ["N", "2i", 0.0919, 0.706, 0.8139], ["N", "2i", 0.1031, 0.9047, 0.3552], ["N", "2i", 0.1772, 0.3834, 0.3793], ["N", "2i", 0.3382, 0.1157, 0.2828], ["S", "2i", 0.4704, 0.2435, 0.6961]]}}, "values": {"formation_energy_eV_per_atom": -0.575, "energy_above_hull_meV_per_atom": 95, "cohesive_energy_eV_per_atom": 4.15, "band_gap_eV": 4.67, "gap_is_direct": false, "least_direct_gap_eV": 4.69, "density_g_per_cm3": 1.63, "volume_Å3_per_atom": 8.34, "magnetic_order": "none", "covalent_groups_of_non_metals_per_formula_unit": {"C4H13N5": 1, "H2O": 1, "SO4": 1}, "dimensions_of_bonding": 0, "is_polar": false, "nearest_neighbours_Å": {"H–O": 0.98, "H–N": 1.02, "C–H": 1.09, "C–N": 1.32, "O–S": 1.48}, "neighbours": {"C1 and C3": "3 N at 1.32 to 1.38 Å", "C2 and C4": "3 H at 1.09 Å and 1 N at 1.46 Å", "H1, H6, H7, H10, H12 and H15": "1 N at 1.02 to 1.03 Å, facing 1 O at 1.76 to 1.90 Å (N–H···O 161 to 173°)", "H2, H3, H5, H8, H9 and H11": "1 C at 1.09 Å", "H4": "1 N at 1.05 Å, facing 1 O at 1.65 Å (N–H···O 168°)", "H13": "1 O at 0.98 Å, facing 1 O at 1.78 Å (O–H···O 168°)", "H14": "1 O at 0.98 Å, facing 1 O at 1.75 Å (O–H···O 171°)", "O1, O3, O4 and O5": "1 S at 1.48 to 1.49 Å", "O2": "2 H at 0.98 Å (102° apart)", "N1": "1 H at 1.05 Å and 2 C at 1.37 and 1.38 Å (C–N–C 126°)", "N2": "3 C (1 at 1.33 and 2 at 1.46 Å)", "N3, N4 and N5": "2 H at 1.02 to 1.03 Å (118 to 121° apart) and 1 C at 1.32 Å", "S": "4 O (3 at 1.48 and 1 at 1.49 Å)"}, "lowest_mixture_of_other_formulas": [{"formula": "NH4CH2O2N", "space_group": "Ibam", "share_of_atoms": 0.707, "formation_energy_eV_per_atom": -0.731, "structure_is_from": "the Materials Project"}, {"formula": "(NH4)2SO4", "space_group": "Pna2_1", "share_of_atoms": 0.143, "formation_energy_eV_per_atom": -0.92, "structure_is_from": "the Materials Project"}, {"formula": "(NH4)2S5", "space_group": "P2_1/c", "share_of_atoms": 0.071, "formation_energy_eV_per_atom": -0.3, "structure_is_from": "the Materials Project"}, {"formula": "C", "share_of_atoms": 0.069}, {"formula": "N2", "space_group": "P4_2/mnm", "share_of_atoms": 0.009, "formation_energy_eV_per_atom": -0.047, "structure_is_from": "the Materials Project"}], "energy_above_that_mixture_meV_per_atom": 95}, "measured": ["Measured at an unlisted temperature: a = 7.056 Å, b = 8.862 Å, c = 9.462 Å, α = 99.83°, β = 96.02° and γ = 110.10° (Lu et al., Acta Crystallographica C, 2004; COD 2014445). The relaxed volume is 7.1% smaller. In the measured cell, the relaxed fractional coordinates put the farthest atom 0.37 Å from its measured place.", "Measured: volume 8.98 Å³/atom (293 K, diffraction)."], "notes_on_the_results": {"notes": ["DFT reaches this structure both by itself and after a learned potential has taken the relaxation's first steps. No distortion of lower symmetry was looked for, except any that an order of spins or orbitals brings, so the crystal may be unstable against one.", "Its volume ends 7% smaller than in the measured structure from which it began. The calculation leaves out thermal and zero-point expansion.", "The strongest bonds, judged by their lengths, form separate C₄H₁₃N₅, SO₄ and H₂O groups, and the shortest contact between those is H–O at 1.65 Å. Between atoms other than H it is O–N at 2.68 Å.", "The relaxed crystal is itself among the listed phases, and the Materials Project or the COD lists a sample in its space group.", "No moments survive from a start with parallel spins.", "The band gap is indirect, from the zone-boundary point k = (0.5, 0, 0) to the zone-boundary point k = (0.5, 0, −0.5). The least direct gap lies at a point near k = (0.44, −0.01, 0.27). Here k is in the reciprocal axes of the conventional cell."]}, "run_times": {"relaxation_and_ground_state": ["The learned potential PET-MAD, first guess at the structure, which DFT may not use (60 atoms): 42 s on 4 vCPUs (AMD EPYC).", "r²SCAN+rVV10 single point, 2 runs (60 atoms, 24 k-points, spin-polarised): 15 to 16 s each on 16 vCPUs (AMD EPYC).", "r²SCAN+rVV10 relaxation, 5 runs (60 atoms): from 11 s (24 k-points, 2 steps) to 25 s (24 k-points, 14 steps) on 16 vCPUs (AMD EPYC), summing to 91 s.", "r²SCAN+rVV10 single point with band energies, 3 runs (60 atoms, 24 k-points): from 10 s (bands at 15 k-points) to 30 s (bands at 108 k-points) on 16 vCPUs (AMD EPYC), summing to 58 s.", "Together these used 51 vCPU-minutes."]}}